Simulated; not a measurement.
{"formula": "ZrCuSi", "space_group": "Pnma", "property": "optical response and colour of a metal", "method": {"name": "r²SCAN", "program": "dft", "known_error": "In our tests on 21 metals, its reflectance near 633 nm missed the measured one by 4 percentage points in the median, but by 19 to 28 in copper, TiN and AuAl₂, and in an earlier test by 38 in VN."}, "notes": ["The spectrum is that of independent particles, without local fields or spin–orbit coupling. The free electrons' damping isn't calculated, but taken as 0.1 eV. The transitions between bands are smeared by 0.1 eV, and their lifetimes, which would smooth peaks and dips, are left out.", "A reflectance is a flat surface's at normal incidence, and the colour is that of its mirror reflection in daylight. They and ε are means over polarisations. The film is free-standing and has that mean ε, and the sunlight is AM1.5G. The sphere is far smaller than the wavelength, and a value for a range is a mean over photon energy.", "r²SCAN puts the filled d bands of Cu too high, so any transitions from them begin too low, in a true metal by some tenths of an eV.", "The lowest plasmon is taken as the first energy at which ε₁ rises through zero with an ε₂ under 2, or under 5 if that zero is sharp. The strongest peak of energy loss can lie far higher. Over 8 eV ε₁ often grazes zero, so the plasmon can be many eV wide, and another zero could have counted. Its energy hasn't been tested against measurement."], "values": {"unscreened_plasma_energy_of_free_electrons_eV": 3.15, "least_unscreened_plasma_energy_over_polarisations_eV": 2.72, "polarisation_of_plasmon_and_onset": "along a", "lowest_plasmon_eV": 17.87, "interband_onset_eV": null, "reflectance_percent": {"450 nm": 46, "550 nm": 49, "633 nm": 49, "650 nm": 49}, "permittivity_at_633_nm": {"ε1": 6.9, "ε2": 19}, "interband_ε2": {"0.5 eV": 38, "0.75 eV": 36, "1 eV": 26, "1.25 eV": 21, "1.5 eV": 19, "2 eV": 19, "3 eV": 15, "5 eV": 11}, "colour_CIELAB": {"L*": 75, "a*": 0, "b*": 3, "C*": 3}, "sunlight_absorbed_by_an_opaque_piece_percent": 49, "daylight_through_a_10_nm_film_percent": 24, "width_of_hyperbolic_range_eV": 0.0, "absorption_of_a_small_sphere_in_water_um2_per_um3": {"400 to 700 nm": 13, "700 to 1350 nm": 5.7}, "mean_interband_ε2_from_800_to_2500_nm": 27}, "structure": {"cell": {"a": 6.509, "b": 3.928, "c": 7.24}, "sites": [["Zr", "4c", 0.0078, 0.25, 0.196], ["Cu", "4c", 0.1728, 0.25, 0.5775], ["Si", "4c", 0.2807, 0.25, 0.9014]], "relaxed_in": "r²SCAN", "starting_structure": "a calculated one from the Materials Project"}, "ground_state": {"method": "r²SCAN", "program": "dft", "energy_above_hull_meV_per_atom": 0, "magnetic_order": "none"}, "notes_on_the_results": {"notes": ["The free electrons' plasma energy is 3.15 eV (3.8 along a, 2.7 along b and 2.9 along c). The plasmon is given for light polarised along a, where the crystal conducts best. That polarisation's ε₁ first rises through zero at 0.77 eV, but with an ε₂ of 28 that is too damped to count as a plasmon. The lowest zero that is sharp, or has little loss, is the plasmon at 17.87 eV.", "For light polarised along a, the ε₂ of the transitions between bands is already over 1 at 0.3 eV, the lowest energy that is looked at, so no onset is given. A clear window, in which it stays under 1 just above the plasmon, is looked for only where the plasmon lies under 5 eV.", "At 633 nm, depending on the polarisation, it reflects 51% along a, 45% along b and 50% along c, a contrast of 6 points.", "The absorption of a small sphere of it in water has no strong, clear peak between 0.5 and 5 eV, but rises to 41 μm² per μm³ by 5 eV. The sphere's plasmon needs ε₁ near −3.5 and a small ε₂.", "From 0.81 eV to 1.17 eV, ε₁ is negative for one polarisation and positive for another, and that is the widest of several such stretches. But to count as hyperbolic it has to be larger in size than ε₂ in both, and no such range is 0.05 eV wide. Within that stretch it comes nearest at 1.00 eV, where ε is 5.1 + 27i along a, −2.1 + 30i along b and 0.75 + 24i along c."]}, "run_times": {"this_property": ["r²SCAN single point with independent-particle optics (12 atoms, 320 k-points, 77 empty bands): 23 min on 4 vCPUs (AMD EPYC)."]}}